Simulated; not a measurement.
{"formula": "YScCu2", "space_group": "P4/mmm", "property": "relaxed structure and formation energy", "method": {"name": "r²SCAN", "program": "dft", "known_error": "On alloys and other crystals with few anions or none in our tests, it missed measured formation enthalpies by 0.05 eV per atom and volumes by 1.5% on average. Its competing phases and elements may have used any of our builds. Put on one zero, their energies agreed within 0.13 meV per atom in nine of ten, but about one magnetic run in fifty ended in another state."}, "notes": ["A learned potential took the relaxation's first steps, and DFT finished it. No distortion of lower symmetry was looked for, except any that an order of spins or orbitals brings, so the crystal may be unstable against one.", "The hull is built from a list of measured and predicted phases of these elements, in the same method. Most of those were relaxed by a learned potential and then loosely by DFT, which in a few left the potential's cell as it was.", "In our tests the cohesive energies of 22 transition metals missed by 0.4 eV per atom on average, and a compound carries its elements' errors in proportion.", "The states at the Fermi level are averaged over about 0.1 eV.", "The formation energy is relative to hcp Y (ferromagnetic in r²SCAN, unlike the real metal; the moments lower that metal by about 40 meV per Y atom), hcp Sc (ferromagnetic in r²SCAN, unlike the real metal; the moments lower that metal by about 40 meV per Sc atom) and fcc Cu."], "values": {"formation_energy_eV_per_atom": -0.213, "energy_above_hull_meV_per_atom": 43, "cohesive_energy_eV_per_atom": 4.2, "band_gap_eV": 0.0, "states_at_fermi_level_per_eV_per_atom": 0.57, "unenhanced_sommerfeld_coefficient_mJ_per_K2_per_mol_of_atoms": 1.35, "density_g_per_cm3": 5.74, "volume_Å3_per_atom": 18.86, "magnetic_order": "none", "dimensions_of_bonding": 3, "is_polar": false, "nearest_neighbours_Å": {"Sc–Cu": 2.9, "Y–Cu": 2.9}, "neighbours": {"Y": "8 Cu at 2.90 Å, 4 Sc at 3.35 Å and 2 Y at 3.36 Å", "Sc": "8 Cu at 2.90 Å, 4 Y at 3.35 Å and 2 Sc at 3.36 Å", "Cu": "4 Y at 2.90 Å, 4 Sc at 2.90 Å and 6 Cu (4 at 3.35 and 2 at 3.36 Å)"}, "lowest_mixture_of_other_formulas": [{"formula": "ScCu", "space_group": "Pm-3m", "share_of_atoms": 0.5, "formation_energy_eV_per_atom": -0.27, "structure_is_from": "the Materials Project"}, {"formula": "YCu", "space_group": "Pnma", "share_of_atoms": 0.5, "formation_energy_eV_per_atom": -0.242, "structure_is_from": "the Materials Project"}], "energy_above_that_mixture_meV_per_atom": 43}, "structure": {"cell": {"a": 4.74, "c": 3.359}, "sites": [["Y", "1a", 0, 0, 0], ["Sc", "1c", 0.5, 0.5, 0], ["Cu", "2e", 0, 0.5, 0.5]], "relaxed_in": "r²SCAN", "before_relaxation": {"source": "a calculated one from the Alexandria database", "space_group": "P4/mmm", "cell": {"a": 4.781, "c": 3.369}, "sites": [["Y", "1a", 0, 0, 0], ["Sc", "1c", 0.5, 0.5, 0], ["Cu", "2e", 0, 0.5, 0.5]]}}, "notes_on_the_results": {"notes": ["Another structure of this formula, one from Alexandria in space group P4/mmm too but with its atoms arranged differently, lies 24 meV per atom below the crystal. That structure has a formation energy of −0.237 eV per atom and 18.8 Å³ per atom, and is listed with 4 atoms in its primitive cell. On its own mesh of k-points, that structure's gap is zero in r²SCAN.", "No lower state came from starting with parallel or opposed spins."]}, "run_times": {"relaxation_and_ground_state": ["The learned potential PET-MAD, first guess at the structure, which DFT may not use (4 atoms): 16 s on 4 vCPUs (Intel Xeon).", "r²SCAN single point, 9 runs: from 4 s (4 atoms, 432 k-points, spin-polarised, light settings) to 31 s (8 atoms, 216 k-points, spin-polarised, light settings) on 4 vCPUs, summing to 1.8 min.", "r²SCAN relaxation (4 atoms, 504 k-points, 4 steps): 6 s on 4 vCPUs (AMD EPYC).", "r²SCAN relaxation (4 atoms, 2,816 k-points, 4 steps): 10 s on 16 vCPUs (Intel Xeon).", "r²SCAN single point with band energies (4 atoms, 588 k-points, bands at 265 k-points): 16 s on 4 vCPUs (Intel Xeon).", "Together these used 13 vCPU-minutes."]}}